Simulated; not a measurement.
{"formula": "Y2V2O7", "space_group": "P-1", "property": "surface energy and band edges", "of": {"face": "(0 0 1)", "terminations": ["O, with YO at 0.71 Å beneath it as cut", "YO, with O at 0.39 Å beneath it as cut"]}, "method": {"name": "r²SCAN+U (U = 1 eV on V) on a slab", "program": "dft"}, "notes": ["The cut breaks 10.1 Y–O (2.22 to 2.38 Å) and 2.5 V–O (1.95 Å) bonds per nm², for the two new faces together.", "The slab's two sides differ, so its energy and stress are their means, and any pair of numbers is in the order of the terminations.", "In the slab, the orbitals that have a U started from the crystal's own filling. The free atoms were slightly shaken. The outer ions' other fillings weren't searched, and one may lie lower.", "The slab is bare and stoichiometric. A learned potential (PET-OMat) chose its cut and starting positions, from which r²SCAN+U relaxed it, with its middle held.", "The remaining notes are on the crystal's structure and ground state.", "In our tests on oxides, the gap in r²SCAN with a U missed measured ones by 0.5 eV on average, and was about as often too wide as too narrow.", "r²SCAN+U can choose the wrong magnetic order, or give one to a crystal that really has none.", "With a U, an order of the d orbitals can distort a crystal far more than it really does."], "caution": "Some of these results are doubtful; see the notes after them.", "structure": {"cell": {"a": 5.787, "b": 7.261, "c": 8.158, "alpha": 82.98, "beta": 81.17, "gamma": 71.27}, "sites": [["Y", "2i", 0.1805, 0.3525, 0.3456], ["Y", "2i", 0.2016, 0.8407, 0.8437], ["V", "2i", 0.2325, 0.8354, 0.4417], ["V", "2i", 0.2865, 0.3072, 0.8994], ["O", "2i", 0.0521, 0.0851, 0.3514], ["O", "2i", 0.0947, 0.6436, 0.4252], ["O", "2i", 0.1118, 0.1436, 0.9347], ["O", "2i", 0.1259, 0.5468, 0.835], ["O", "2i", 0.4163, 0.3035, 0.08], ["O", "2i", 0.4439, 0.7974, 0.6032], ["O", "2i", 0.483, 0.7788, 0.2488]], "relaxed_in": "r²SCAN+U (U = 1 eV on V)", "starting_structure": "a calculated one from the Materials Project", "slab": {"atoms": 88, "thickness_A": 16.1, "surface_cell": {"a": 5.79, "b": 13.8, "gamma": 85.3}}}, "values": {"mean_surface_energy_J_per_m2": null, "ionisation_energy_eV": null, "electron_affinity_eV": null}, "ground_state": {"method": "r²SCAN+U", "program": "dft", "energy_above_hull_meV_per_atom": 79, "magnetic_order": "ferromagnetic", "kind_of_order_is_decided_in_this_method": false}, "notes_on_the_results": {"notes": ["The slab, or the cell that it's set against, may not have kept the crystal's state of spins and orbitals. So its figures are unreliable, and none is given as a value.", "The remaining notes are on the crystal's structure and ground state.", "The crystal's relaxation began in space group C2/m with 11 atoms in the primitive cell, and didn't keep that symmetry.", "Another structure of this formula, one from the Materials Project in space group Fd-3m, lies 39 meV per atom below the crystal.", "The magnetic order is undecided, since an order that lay near or below parallel spins in rougher runs has no final run on this structure."], "on_the_method": {"known_error": "None applies, since it gives no value."}}, "run_times": {"this_property": ["The learned potential PET-OMat, first guess at the structure, which DFT may not use (44 atoms): 11 s on 4 vCPUs (Intel Xeon).", "The learned potential PET-OMat, screening and relaxations of candidate slabs, 4 runs: from 2.5 min (at most 96 atoms, 1 face) to 15 min (at most 200 atoms, 10 faces) on 16 vCPUs, summing to 33 min.", "r²SCAN+U relaxation in a fixed cell, 12 runs (spin-polarised): from 1.9 min (44 atoms, 16 k-points, cell with vacuum, 8 steps) to 15 min (176 atoms, 4 k-points, cell with vacuum, 7 steps) on 16 vCPUs (AMD EPYC), summing to 84 min.", "r²SCAN+U single point, 17 runs (spin-polarised): from 47 s (88 atoms, 3 k-points, cell with vacuum) to 15 min (176 atoms, 15 k-points, cell with vacuum) on 16 vCPUs, summing to 62 min.", "r²SCAN+U single point with band energies, 5 runs (spin-polarised): from 15 s (22 atoms, 24 k-points, bands at 1 k-point) to 24 min (176 atoms, 10 k-points, bands at 14 k-points, cell with vacuum) on 16 vCPUs, summing to 53 min.", "HSE06 single point with band energies (22 atoms, 24 k-points, bands at 4 k-points, spin-polarised): 76 s on 16 vCPUs (AMD EPYC).", "HSE06 single point, 3 runs (3 k-points, spin-polarised, cell with vacuum): from 2.8 h (88 atoms) to 9.0 h (132 atoms) on 32 vCPUs, summing to 16 h.", "Together these used 559 vCPU-hours.", "These runs were for 5 cuts of its faces together."]}}